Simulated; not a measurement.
{"formula": "Ag3InGa3", "space_group": "P6_3/mmc", "property": "optical response and colour of a metal", "method": {"name": "r²SCAN", "program": "dft", "known_error": "In our tests on 21 metals, its reflectance near 633 nm missed the measured one by 4 percentage points in the median, but by 19 to 28 in copper, TiN and AuAl₂, and in an earlier test by 38 in VN."}, "notes": ["The spectrum is that of independent particles, without local fields or spin–orbit coupling. The free electrons' damping isn't calculated, but taken as 0.1 eV. The transitions between bands are smeared by 0.1 eV, and their lifetimes, which would smooth peaks and dips, are left out.", "A reflectance is a flat surface's at normal incidence, and the colour is that of its mirror reflection in daylight. They and ε are means over polarisations. The film is free-standing and has that mean ε, and the sunlight is AM1.5G. The sphere is far smaller than the wavelength, and a value for a range is a mean over photon energy.", "r²SCAN puts the filled d bands of Ag too high, so any transitions from them begin too low, in a true metal by some tenths of an eV.", "The lowest plasmon is taken as the first energy at which ε₁ rises through zero with an ε₂ under 2, or under 5 if that zero is sharp. The strongest peak of energy loss can lie far higher. Over 8 eV ε₁ often grazes zero, so the plasmon can be many eV wide, and another zero could have counted. Its energy hasn't been tested against measurement."], "structure": {"cell": {"a": 8.111, "c": 4.82}, "sites": [["Ag", "6h", 0.548, 0.096, 0.25], ["In", "2c", "1/3", "2/3", 0.25], ["Ga", "6h", 0.887, 0.774, 0.25]], "relaxed_in": "r²SCAN", "starting_structure": "a calculated one from the Alexandria database"}, "values": {"unscreened_plasma_energy_of_free_electrons_eV": 6.63, "least_unscreened_plasma_energy_over_polarisations_eV": 6.01, "polarisation_of_plasmon_and_onset": "along c", "lowest_plasmon_eV": 10.13, "interband_onset_eV": null, "reflectance_percent": {"450 nm": 80, "550 nm": 84, "633 nm": 84, "650 nm": 84}, "permittivity_at_633_nm": {"ε1": -30, "ε2": 17}, "interband_ε2": {"0.5 eV": 181, "0.75 eV": 87, "1 eV": 63, "1.25 eV": 40, "1.5 eV": 26, "2 eV": 15, "3 eV": 6.8, "5 eV": 2.8}, "plasmonic_quality_−ε1/ε2_at_633_nm": 1.8, "colour_CIELAB": {"L*": 93, "a*": 0, "b*": 2, "C*": 2}, "sunlight_absorbed_by_an_opaque_piece_percent": 15, "daylight_through_a_10_nm_film_percent": 20, "width_of_hyperbolic_range_eV": 0.0, "absorption_of_a_small_sphere_in_water_um2_per_um3": {"400 to 700 nm": 8.6, "700 to 1350 nm": 1.6}, "mean_interband_ε2_from_800_to_2500_nm": 69}, "ground_state": {"method": "r²SCAN", "program": "dft", "energy_above_hull_meV_per_atom": 114, "magnetic_order": "none"}, "notes_on_the_results": {"notes": ["The free electrons' plasma energy is 6.63 eV (6.0 across c and 7.7 along c). The plasmon is given for light polarised along c, where the crystal conducts best. With the transitions between bands, the lowest plasmon lies at 10.13 eV, where that polarisation's ε₁ rises through zero and ε₂, with the free electrons' part, is 0.94.", "For light polarised along c, the ε₂ of the transitions between bands is already over 1 at 0.3 eV, the lowest energy that is looked at, so no onset is given. A clear window, in which it stays under 1 just above the plasmon, is looked for only where the plasmon lies under 5 eV.", "At 633 nm, depending on the polarisation, it reflects 82% across c and 90% along c, a contrast of 8 points.", "The absorption of a small sphere of it in water has no strong, clear peak between 0.5 and 5 eV, but rises to 192 μm² per μm³ by 5 eV. The sphere's plasmon needs ε₁ near −3.5 and a small ε₂."]}, "run_times": {"this_property": ["r²SCAN single point with independent-particle optics (14 atoms, 243 k-points, 192 bands, k·p interpolation between the k-points): 4.6 min on 4 vCPUs (Intel Xeon)."]}}